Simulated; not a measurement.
{"material": "amorphous SiO₂/largely crystalline HfO₂ with an oxide layer of 50% Hg and 50% Yb", "family": "dipole layers between amorphous silica and largely crystalline hafnia", "design": {"dopant": "Yb", "codopant": "Hg", "share": 50}, "added_cations_1e14_per_cm2": {"Hg": 3.63, "Yb": 3.63}, "method": "Learned potentials made this structure. NEP89 quenched the two films, and PET-MAD relaxed them, and then, with every mass set to 25 u, melted the middle of the stack at 5000 K, held it at 3200 K for 4.5 ps, cooled it to 1400 K in 9 ps and then to 100 K, and relaxed it. r²SCAN in VASP at 420 eV (PAW, Γ point, dipole correction) then relaxed it for up to 12 steps, towards 0.12 eV/Å. Atoms tagged 0 stayed where the potentials put them, and those tagged 2 moved as one body. A threshold shift is the vacuum step of a blank, which is the same stack with a layer of HfO₂, less this stack's. The learned potential is poor for open 4f shells, so it melted Lu in place of Yb, and only the DFT relaxation tells the two apart. There Yb is trivalent, with its 4f electrons held in the core, so their levels are left out of the gap. Our DFT code has no PAW file of Eu, Gd or Yb with 4f in the core, so VASP calculated these cells. The undoped ones are our DFT code's.", "check_against_measurements": "This method missed its check: for six elements, differences between mean shifts were 0.32 V off, where 0.25 was allowed and predicting no change gives 0.44. That supports a large change's direction, and not its size. The other quantities are unchecked. No measured shift was compared for Hg. No measured shift was compared for Yb.", "limits": "There is no silicon channel, gate metal or fixed charge, and the layer was put at the interface by hand. The potentials have no explicit long-range electrostatics. PET-MAD's energies favour large dipoles more than r²SCAN's do, so it probably exaggerates differences between layers. The slab's free faces can set its gap. The melt's height is fixed by an assumed volume for each oxide, which the added thickness mostly repeats.", "note": "This is one small glass. Its step scatters from glass to glass by 0.6 to 1.2 V, depending on the layer, so only the mean of many is a prediction. A state's shares are of its weight inside VASP's PAW spheres, and another division would give other shares.", "zero_of_the_shifts": "The blank only adds HfO₂ to HfO₂, which should shift nothing, yet its vacuum step lies 0.26 ± 0.05 V from that of the stack with no layer, for an unknown cause. So the zero of these shifts is unsure by about that much, and those from the blank were mostly more negative than the measured ones.", "r2SCAN": {"vacuum_step_hafnia_less_silica_eV": -1.303, "slab_gap_eV": 0.614, "highest_filled_state_shares": {"Si": 0.01, "O": 0.92, "Hf": 0.0, "Yb": 0.06, "Hg": 0.0}, "lowest_empty_state_shares": {"Si": 0.0, "O": 0.51, "Hf": 0.04, "Yb": 0.02, "Hg": 0.42}, "threshold_shift_V": -0.529, "largest_force_left_eV_per_angstrom": 1.24, "dopants": {"Hg": {"effective_coordination_number": 2.82, "oxygen_bond_angstrom": 2.162, "share_of_its_oxygens_on_Si": 0.27, "share_of_its_oxygens_on_Hf": 0.73}, "Yb": {"effective_coordination_number": 5.55, "oxygen_bond_angstrom": 2.215, "share_of_its_oxygens_on_Si": 0.23, "share_of_its_oxygens_on_Hf": 0.77}}, "Si_O_Si_bridges": 44, "oxygens_on_one_Si": 8, "O_O_bonds": 0}, "structure_from_the_learned_potentials": {"cell_angstrom": [10.5, 10.5, 29.0], "elements": "Si O O O O Si O Si O O O O O O O O Si O O O O Si Si O Si Si Si Si O O O O O O O O O Si O O O Si Si O O O Si O Si Si Si Si O O Si O O O O O O O Si Si O O Si Si O Si O O Hf O O O Hf O O Hf O Hf Hf Hf O O O Hf Hf Hf O O O O O O O O O O O Hf O Hf Hf O O O Hf Hf O Hf O Hf O O O O O Hf Hf O O O O O Hf O O O O Hf Hf O Hf O O O O O O O Hf Hf Yb Hg O Yb O O O O Yb O O O Hg Hg Hg Yb O O", "tags": "111110011001101000000000011101110111111111001001100110110110101100000001212111111121211212121212122122221121111111212222212221112212211122221222111111111111111111", "positions_angstrom": [[2.586, 9.686, 10.923], [5.947, 1.313, 12.209], [7.764, 7.586, 13.044], [3.972, 10.373, 10.382], [3.375, 1.966, 11.571], [8.188, 0.898, 6.823], [1.486, 5.811, 5.174], [4.91, 2.468, 11.689], [1.61, 6.304, 12.063], [5.612, 6.841, 7.171], [10.018, 4.666, 8.434], [8.162, 3.601, 9.942], [9.848, 5.883, 12.909], [2.063, 1.444, 7.794], [8.58, 8.888, 10.495], [3.98, 1.221, 5.846], [5.26, 0.381, 6.416], [0.76, 6.857, 7.49], [5.217, 0.581, 8.017], [10.128, 4.132, 5.927], [8.543, 2.496, 7.15], [6.962, 6.324, 7.969], [1.515, 7.2, 6.083], [6.756, 0.891, 6.011], [4.861, 9.972, 9.125], [2.632, 6.512, 10.866], [9.306, 2.541, 10.496], [7.523, 0.997, 12.486], [9.312, 0.175, 5.849], [5.59, 3.122, 10.343], [6.571, 5.099, 11.734], [4.05, 5.856, 11.344], [3.102, 7.544, 6.297], [2.749, 8.095, 10.614], [1.593, 5.932, 16.454], [2.134, 9.997, 12.411], [6.252, 9.458, 9.74], [9.971, 4.305, 13.124], [1.453, 10.332, 9.972], [10.357, 1.8, 9.427], [6.435, 5.442, 9.206], [7.801, 2.906, 14.95], [1.259, 4.335, 5.888], [4.125, 8.691, 8.432], [1.856, 5.761, 9.621], [7.865, 5.227, 7.104], [2.407, 1.551, 6.164], [10.165, 8.351, 12.298], [0.474, 7.083, 12.896], [0.943, 5.465, 8.311], [9.067, 4.085, 7.182], [7.722, 9.148, 9.17], [8.883, 4.007, 14.325], [0.387, 9.993, 7.713], [8.556, 8.62, 12.123], [7.917, 9.986, 12.768], [1.448, 0.438, 5.468], [8.418, 1.397, 11.197], [4.74, 3.686, 12.77], [7.754, 7.709, 8.402], [9.992, 3.396, 11.744], [8.077, 10.421, 8.168], [6.724, 4.307, 10.314], [5.105, 5.278, 12.511], [0.643, 8.482, 5.531], [5.111, 9.277, 6.092], [0.287, 9.986, 6.09], [4.492, 8.036, 6.975], [2.027, 2.975, 5.43], [0.948, 0.635, 8.714], [1.867, 4.512, 7.391], [0.869, 4.007, 13.907], [8.473, 9.603, 22.287], [6.453, 0.976, 18.125], [4.592, 9.596, 23.774], [8.984, 0.416, 17.994], [10.026, 0.593, 19.728], [0.71, 9.502, 20.014], [6.136, 2.678, 19.906], [2.225, 6.091, 18.366], [5.04, 5.946, 13.949], [4.808, 7.854, 19.69], [0.638, 0.841, 23.384], [0.559, 7.824, 16.012], [7.358, 0.854, 22.004], [6.164, 7.86, 18.212], [3.735, 0.782, 18.035], [5.889, 0.849, 23.398], [7.371, 6.179, 18.296], [3.23, 6.087, 22.293], [5.991, 6.022, 19.832], [1.783, 9.589, 23.812], [6.344, 4.252, 17.97], [4.592, 6.09, 23.775], [3.475, 6.006, 20.161], [1.784, 6.086, 23.812], [0.891, 0.943, 18.339], [7.037, 6.102, 23.826], [1.787, 2.588, 23.811], [0.759, 6.145, 19.897], [4.642, 4.346, 21.81], [0.64, 7.84, 23.389], [4.638, 0.844, 21.812], [0.639, 4.339, 23.388], [10.437, 0.559, 16.49], [8.435, 2.438, 16.373], [4.595, 2.598, 23.767], [0.715, 2.319, 16.021], [7.543, 2.649, 18.295], [10.073, 7.833, 19.667], [9.016, 2.579, 19.911], [4.926, 0.95, 19.657], [3.796, 4.704, 17.806], [10.056, 4.521, 19.664], [9.885, 0.853, 21.8], [3.574, 2.648, 20.159], [9.889, 7.848, 21.805], [4.642, 7.839, 21.815], [9.842, 9.603, 23.758], [5.889, 4.349, 23.4], [8.475, 6.102, 22.293], [3.521, 9.601, 20.211], [7.36, 7.851, 22.007], [7.038, 2.6, 23.82], [7.035, 9.6, 23.817], [8.652, 9.581, 20.162], [4.847, 4.321, 19.606], [5.964, 9.666, 19.85], [2.111, 0.839, 21.996], [9.844, 6.097, 23.766], [8.678, 7.855, 18.192], [8.473, 2.603, 22.289], [3.228, 9.59, 22.295], [9.625, 9.273, 15.621], [7.34, 9.547, 18.311], [8.712, 6.088, 20.142], [9.887, 4.351, 21.804], [2.116, 7.838, 22.003], [7.36, 4.356, 22.009], [2.112, 4.338, 21.998], [8.922, 4.601, 18.006], [9.846, 2.599, 23.76], [5.891, 7.846, 23.402], [3.228, 2.591, 22.29], [5.299, 5.038, 15.901], [2.526, 2.569, 17.679], [1.027, 4.156, 18.337], [0.022, 4.448, 16.234], [1.505, 9.797, 16.344], [6.87, 6.293, 16.31], [6.321, 3.419, 15.174], [9.595, 6.504, 15.765], [2.269, 9.651, 18.436], [0.898, 7.836, 18.082], [7.938, 1.732, 13.85], [1.267, 7.608, 14.184], [3.201, 9.94, 14.124], [2.172, 2.964, 12.798], [5.149, 9.937, 15.703], [7.966, 7.788, 15.16], [7.046, 9.442, 16.284], [3.458, 7.767, 18.195]]}, "structure_after_r2SCAN": {"cell_angstrom": [10.5, 10.5, 29.0], "elements": "Si O O O O Si O Si O O O O O O O O Si O O O O Si Si O Si Si Si Si O O O O O O O O O Si O O O Si Si O O O Si O Si Si Si Si O O Si O O O O O O O Si Si O O Si Si O Si O O Hf O O O Hf O O Hf O Hf Hf Hf O O O Hf Hf Hf O O O O O O O O O O O Hf O Hf Hf O O O Hf Hf O Hf O Hf O O O O O Hf Hf O O O O O Hf O O O O Hf Hf O Hf O O O O O O O Hf Hf Yb Hg O Yb O O O O Yb O O O Hg Hg Hg Yb O O", "tags": "111110011001101000000000011101110111111111001001100110110110101100000001212111111121211212121212122122221121111111212222212221112212211122221222111111111111111111", "positions_angstrom": [[2.629, 9.703, 10.928], [5.782, 1.251, 12.074], [7.677, 7.418, 12.916], [3.99, 10.397, 10.375], [3.229, 2.071, 11.283], [8.188, 0.898, 6.823], [1.486, 5.811, 5.174], [4.787, 2.442, 11.545], [1.538, 6.246, 12.028], [5.612, 6.841, 7.171], [10.018, 4.666, 8.434], [8.124, 3.528, 9.909], [9.75, 5.69, 12.797], [2.063, 1.444, 7.794], [8.621, 8.841, 10.452], [3.98, 1.221, 5.846], [5.26, 0.381, 6.416], [0.76, 6.857, 7.49], [5.217, 0.581, 8.017], [10.128, 4.132, 5.927], [8.543, 2.496, 7.15], [6.962, 6.324, 7.969], [1.515, 7.2, 6.083], [6.756, 0.891, 6.011], [4.861, 9.972, 9.125], [2.617, 6.5, 10.878], [9.212, 2.41, 10.445], [7.336, 0.839, 12.309], [9.312, 0.175, 5.849], [5.528, 3.112, 10.245], [6.539, 4.974, 11.734], [4.019, 5.828, 11.379], [3.102, 7.544, 6.297], [2.782, 8.1, 10.741], [1.35, 5.588, 16.426], [2.314, 10.132, 12.447], [6.26, 9.459, 9.741], [9.842, 4.119, 13.096], [1.469, 10.302, 9.977], [10.326, 1.738, 9.413], [6.454, 5.448, 9.22], [7.664, 2.628, 14.835], [1.259, 4.335, 5.888], [4.125, 8.691, 8.432], [1.879, 5.79, 9.601], [7.865, 5.227, 7.104], [2.407, 1.551, 6.164], [10.079, 8.26, 12.345], [0.338, 6.917, 12.849], [0.943, 5.465, 8.311], [9.067, 4.085, 7.182], [7.727, 9.146, 9.151], [8.752, 3.782, 14.299], [0.387, 9.993, 7.713], [8.466, 8.518, 12.056], [7.665, 9.82, 12.624], [1.448, 0.438, 5.468], [8.279, 1.243, 11.057], [4.639, 3.6, 12.708], [7.754, 7.709, 8.402], [9.877, 3.181, 11.757], [8.077, 10.421, 8.168], [6.697, 4.257, 10.271], [5.075, 5.179, 12.491], [0.643, 8.482, 5.531], [5.111, 9.277, 6.092], [0.287, 9.986, 6.09], [4.492, 8.036, 6.975], [2.027, 2.975, 5.43], [0.948, 0.635, 8.714], [1.867, 4.512, 7.391], [0.73, 3.835, 13.913], [8.356, 9.225, 22.19], [6.237, 0.61, 18.009], [4.475, 9.218, 23.676], [8.734, 0.142, 17.926], [9.825, 0.227, 19.653], [0.521, 9.152, 19.945], [6.009, 2.289, 19.818], [2.09, 5.726, 18.305], [5.07, 5.8, 13.963], [4.67, 7.472, 19.615], [0.521, 0.464, 23.287], [0.286, 7.407, 16.011], [7.241, 0.476, 21.907], [6.044, 7.484, 18.176], [3.569, 0.364, 17.812], [5.772, 0.471, 23.301], [7.249, 5.794, 18.23], [3.113, 5.709, 22.196], [5.854, 5.641, 19.737], [1.666, 9.211, 23.714], [6.194, 3.865, 17.885], [4.475, 5.713, 23.678], [3.344, 5.626, 20.065], [1.667, 5.708, 23.715], [0.676, 0.559, 18.222], [6.92, 5.725, 23.728], [1.67, 2.21, 23.714], [0.604, 5.779, 19.767], [4.525, 3.969, 21.713], [0.523, 7.462, 23.292], [4.521, 0.466, 21.715], [0.522, 3.961, 23.29], [10.159, 0.26, 16.426], [8.274, 2.068, 16.253], [4.478, 2.221, 23.67], [0.492, 1.928, 15.859], [7.396, 2.264, 18.204], [9.905, 7.469, 19.594], [8.865, 2.215, 19.81], [4.806, 0.587, 19.593], [3.638, 4.362, 17.739], [9.904, 4.146, 19.591], [9.768, 0.476, 21.703], [3.445, 2.224, 20.006], [9.772, 7.47, 21.708], [4.525, 7.461, 21.718], [9.725, 9.225, 23.661], [5.772, 3.971, 23.303], [8.358, 5.725, 22.196], [3.402, 9.265, 20.1], [7.243, 7.473, 21.91], [6.921, 2.222, 23.723], [6.918, 9.222, 23.72], [8.486, 9.212, 20.047], [4.729, 3.964, 19.522], [5.824, 9.317, 19.741], [1.994, 0.461, 21.899], [9.726, 5.719, 23.669], [8.536, 7.495, 18.09], [8.356, 2.226, 22.192], [3.111, 9.212, 22.197], [9.427, 8.946, 15.636], [7.17, 9.17, 18.223], [8.577, 5.722, 20.045], [9.77, 3.973, 21.707], [1.999, 7.46, 21.906], [7.243, 3.978, 21.912], [1.995, 3.961, 21.901], [8.764, 4.208, 17.927], [9.729, 2.221, 23.663], [5.774, 7.468, 23.305], [3.111, 2.213, 22.192], [5.167, 4.724, 15.836], [2.349, 2.225, 17.663], [0.863, 3.742, 18.271], [-0.156, 4.063, 16.148], [1.435, 9.466, 16.283], [6.738, 5.923, 16.283], [6.177, 3.12, 15.076], [9.376, 6.139, 15.635], [2.067, 9.255, 18.434], [0.73, 7.52, 18.014], [7.817, 1.542, 13.669], [1.077, 7.373, 14.213], [2.406, 9.569, 14.392], [2.045, 2.902, 12.675], [4.769, 9.911, 16.09], [7.706, 7.42, 15.026], [6.675, 9.075, 16.124], [3.3, 7.396, 18.143]]}, "run_times": ["melt and quench of 2 cells with the learned potential PET-MAD, 64 runs (162 atoms): 2,066 to 5,110 s each on 4 vCPUs (AMD EPYC, Intel Xeon).", "r²SCAN relaxation in VASP, 114 runs (162 atoms): 1,235 to 19,064 s each on 16 vCPUs (AMD EPYC, Intel Xeon).", "HSE06 single point in VASP, 3 runs (162 atoms): 1,603 to 1,974 s each on 16 vCPUs (AMD EPYC)."]}